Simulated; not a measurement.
{"material": "amorphous Zr₅₇Mg₄₃ oxide", "nominal_atomic_percent": {"Mg": 16.73, "O": 61.09, "Zr": 22.18}, "how_its_cells_were_made": "The learned potential PET-MAD-S 1.6 cooled 6 melts of about 99 atoms (starting temperature 3500 to 3900 K) at 80 to 740 K/ps, with its pressure corrected to DFT's, to 45% of their starting temperature, and then to 300 K in a few ps. VASP, in r²SCAN+rVV10 without spin, then relaxed each glass's atoms and volume at 0 K. Springs kept the hot anions from pairing. So fast a quench leaves more disorder than a real glass has, and the composition may really crystallise or unmix.", "cell": "Number 2 of 6. One cell's values scatter about the glass's.", "atoms_in_the_cell": {"Mg": 16, "O": 60, "Zr": 22}, "structure": {"method": "A learned potential's quench, last relaxed in r²SCAN+rVV10 by our DFT code.", "cubic_cell_side_angstrom": 10.582, "positions_angstrom": {"Mg": [[5.62, 1.51, 6.59], [8.33, 9.47, 3.66], [0.21, 0.48, 2.61], [0.48, 0.37, 7.26], [5.46, 2.47, 10.16], [1.59, 8.36, 10.54], [6.17, 9.37, 8.81], [5.41, 1.82, 3.23], [8.46, 4.18, 10.21], [4.72, 9.63, 4.04], [9.15, 5.89, 6.02], [0.98, 7.39, 7.76], [3.32, 7.13, 2.63], [10.45, 4.22, 8.03], [5.02, 4.71, 4.53], [2.88, 10.44, 1.85]], "O": [[8.8, 7.98, 0.65], [9.85, 1.9, 6.81], [0.02, 9.02, 6.65], [8.34, 0.07, 5.22], [8.64, 3.73, 1.49], [7.37, 5.86, 10.55], [9.46, 10.52, 8.51], [7.81, 0.71, 10.31], [4.63, 4.09, 9.21], [4.05, 3.17, 3.56], [8.41, 7.46, 3.11], [3.1, 4.75, 0.84], [1.49, 0.59, 8.91], [10.1, 5.39, 9.65], [4.7, 0.18, 2.39], [6.24, 8.69, 3.02], [7.77, 8.31, 8.35], [0.41, 9.41, 1.23], [2.35, 7.73, 6.34], [10.53, 8.1, 9.36], [7.03, 3.19, 9.2], [5.23, 0.48, 9.88], [6.17, 2.03, 1.34], [4.77, 6.85, 1.2], [2.1, 3.3, 5.97], [6.93, 0.18, 7.54], [0.79, 3.54, 1.15], [8.12, 10.34, 1.96], [9.19, 4.32, 4.76], [5.0, 3.54, 6.44], [8.31, 7.68, 5.72], [3.86, 1.58, 7.72], [6.33, 8.65, 0.11], [3.21, 5.45, 6.95], [9.69, 2.83, 9.3], [10.2, 5.78, 1.75], [3.55, 6.08, 4.32], [1.45, 4.23, 3.55], [6.3, 5.82, 3.18], [0.37, 5.72, 6.79], [9.8, 2.06, 3.32], [0.73, 6.97, 4.2], [3.06, 9.54, 0.14], [10.15, 1.13, 0.8], [1.77, 0.23, 5.73], [2.78, 1.82, 0.52], [2.86, 8.99, 3.48], [2.02, 1.3, 3.07], [10.38, 9.44, 3.71], [5.29, 8.41, 5.47], [5.97, 5.89, 5.95], [4.29, 8.97, 8.09], [7.36, 2.71, 6.67], [1.67, 7.09, 1.46], [5.36, 6.42, 8.44], [1.62, 3.73, 9.01], [8.25, 5.37, 7.77], [7.23, 2.12, 3.7], [2.38, 6.67, 9.51], [4.65, 0.88, 4.97]], "Zr": [[8.16, 1.87, 1.81], [8.67, 2.21, 5.16], [4.21, 6.01, 10.09], [1.14, 5.43, 0.3], [6.89, 7.11, 1.53], [6.13, 10.34, 1.07], [4.33, 7.26, 6.81], [8.57, 9.41, 6.82], [10.38, 7.71, 2.4], [2.82, 1.71, 4.93], [3.47, 10.54, 9.05], [1.88, 5.47, 5.27], [1.36, 8.89, 4.96], [8.73, 6.92, 9.4], [2.66, 3.19, 2.06], [9.37, 9.89, 10.52], [6.32, 4.58, 7.67], [10.07, 4.16, 2.94], [8.24, 1.68, 8.35], [6.7, 7.22, 4.54], [3.24, 3.54, 7.7], [0.89, 2.09, 10.14]]}}, "density": {"method": "The volume that VASP's r²SCAN+rVV10 gave after the learned potential's quench.", "known_error": "It was 4% from the measured density (root mean square) in 45 oxide glasses and dense films.", "g_per_cm3": 4.7}, "thermal_conductivity": {"method": "Calculated by the harmonic theory of Allen and Feldman, in r²SCAN+rVV10 without spin, by our plane-wave PAW DFT code. That relaxed the cell's atoms again at its volume, to 0.003 eV/Å, and found its force constants by perturbation theory, at 500 eV and Γ. They were interpolated to 4×4×4 wavevectors, with the long-ranged forces of the Born charges. A mode's diffusivity sums its couplings to the others by the heat flux, and we gave that sum's delta function a Gaussian's standard deviation of 1.2 meV, which is four spacings of the lower half of the modes. The modes have Bose–Einstein statistics, and the structure is frozen at every temperature. Anharmonicity, the long free paths of sound waves, any electrons' heat and a film's interfaces are left out.", "known_error": "It usually reads low, and it failed its check on films. For about 55 bulk oxide glasses at room temperature, it gave a median 0.8 of the measured value, and 0.65 to 1.1 for eight in ten. About a quarter of those were measured as diffusivities, which we multiplied by our own heat capacities. For 19 oxide and nitride films the median was 0.8 too, but that range was 0.5 to 1.6, and it predicted the changes between one laboratory's films no better than assuming none. In–Zn and In–Ga–Zn oxides read 0.45 to 0.75, and no oxide of Hf or Zr could be checked. Other temperatures are nearly unchecked, and the cold values can be much lower still, as Si₃N₄'s was at 100 K.", "at_300_k_w_per_m_k": 1.08, "along_x_y_and_z_at_300_k_w_per_m_k": [1.03, 1.05, 1.16], "by_temperature_w_per_m_k": {"100 K": 0.495, "150 K": 0.726, "200 K": 0.89, "250 K": 1.0, "300 K": 1.08, "400 K": 1.17, "500 K": 1.22, "600 K": 1.25}}, "dielectric_response": {"method": "Perturbation theory in r²SCAN+rVV10 by our DFT code, on a shifted 2×2×2 mesh, with the ions' part from the harmonic modes at Γ. One soft mode can dominate that part in a cell.", "known_error": "These weren't themselves checked against measurements. In 356 oxide cells both constants were a median 2% above those of a method in VASP, whose static constant erred by about 25% against measured oxides. That one was 1.6 to 1.8 times too high for five of nine films with much La or Zr, and only 0.4 to 0.6 of the four highest measured constants, those of Nb₂O₅, SrTa₂O₆, LaLuO₃ and a bismuth borate.", "electronic_dielectric_constant": 4.07, "static_dielectric_constant": 20.3, "mean_born_charges_e": {"Mg": 2.13, "O": -2.37, "Zr": 4.92}}, "notes_on_the_results": {"remarks": ["3 of the 6 melts showed Bragg peaks at first, and ended amorphous only when cooled again, faster."]}, "run_times": ["r²SCAN+rVV10 relaxation, perturbation theory with a field and Allen–Feldman sums in our DFT code (98 atoms): 484 s on 16 vCPUs (AMD EPYC)."]}